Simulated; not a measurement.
{"compound": "Pd(C11H5F6N2)(acac)", "formula": "C16H12F6N2O2Pd", "g_per_mol": 484.7, "ligands_with_charges_guessed_from_their_bond_lengths": {"C11H5F6N2": "FC(F)(F)c1cc(C(F)(F)F)c(-c2ccccn2)[n-]1, bound by 2 N", "acac": "CC(=O)C=C(C)[O-], bound by 2 O"}, "crystal": "The start is a measured structure (at 298 K, Pucci et al., 2009, doi:10.1039/b818603k; COD 7104237). As it's used here, it's in P-1 and is made of molecules, with 2 C16H12F6N2O2Pd in a primitive cell.", "method": "Plane-wave PAW DFT in VASP 6.6.1, at 520 eV, without spin–orbit coupling. rev-vdW-DF2 relaxed the crystal, with its cell and in its starting symmetry unless a mode at Γ proved clearly unstable, and the free molecule. r²SCAN-D4, r²SCAN+rVV10 and, in all but the dearest crystals, PBE0-D4 are single points on those structures. The compound is taken to stay this crystal and to evaporate whole: melting, other crystal forms, the loss of a ligand and decomposition weren't calculated, so a value doesn't show that it can be sublimed. Each molecule is in a cube that keeps it over 9 Å from its images, with a dipole correction. The crystal's k-mesh is 3×2×2 for its energies, in a primitive cell of 6.9×11.0×11.9 Å. PBE0's exact exchange is cut off at 7 Å in both phases. No larger or smaller molecule was tried in the vapour. Every method shares rev-vdW-DF2's harmonic vibrations. The crystal has no thermal expansion or disorder, which overstates the entropy of sublimation and the pressure. The gas is ideal, with one conformer and any mirror image. Above its melting point the real pressure is the liquid's, which is lower. The vibrations come from finite differences, of 0.007 Å in the gas and 0.007 Å in the crystal, in a cell of 156 atoms at one k-point, with Phonopy and no dipole–dipole correction. Imaginary modes count as real, and none as under 8 cm⁻¹. By our own approximation, each group that can turn has a weak further spring, so that its entropy tends to a free rotor's and doesn't grow without limit.", "known_errors": ["In a check against measurements, rev-vdW-DF2 met our marks for enthalpies and temperatures, but missed our mark for changes between like compounds. They're mostly halides, carbonyls, cyclopentadienyls and β-diketonates, with no amide or alkoxide. Some vibrations, single points and gases' shapes were redone after its first scores.", "On 69 measured crystals the enthalpy's mean error was 13% in rev-vdW-DF2, 13% in r²SCAN-D4, 19% in r²SCAN+rVV10 and 11% in PBE0-D4, with biases of +8%, +3%, +17% and +3%. Part of that is the measurements', as two of one compound differ by 13% on average, in the 39 that have several. In rev-vdW-DF2 the change between 92 like pairs was off by 14 kJ/mol (81% of its mean size), with the right sign in 40 of the 53 changes of 10 kJ/mol or more.", "On 29, the kelvins at which a measured pressure is reached were off by 8%, 12%, 8% and 12%, in that order of methods, and the pressures by a mean 1.0, 1.6, 1.0 and 1.7 powers of ten. For the 16 metal-organics, hypothetical packings included, log10 of the calculated pressure over the measured one averaged +1.2, +1.9, +0.1 and +2.4, and 9 M(acac)3's entropies of sublimation were 12 to 20% too high, which r²SCAN+rVV10's high enthalpies offset.", "Hypothetical packings were off by 24% in 25 enthalpies and 15% in 6 temperatures, in rev-vdW-DF2. The worst temperature, ZrBr4's, was off by -44%.", "A second DFT program, our DFT code, repeated 44 early crystals' static energies on the same structures. It differed by a mean 1.5% in r²SCAN+rVV10, but was always lower in rev-vdW-DF2: by 4 to 7% for compounds with carbon, and by up to 18% for halides.", "In small crystals, 680 eV (six tested) or finer grids (five) moved the static energies by 0.6% at most. Another 3 Å on the least vacuum and the mesh's least repeat (eleven) moved them by up to 0.3%, or 2% in SbI3. A larger cell for the vibrations moved six crystals' entropies by up to 1.6%, and their lowest optical modes by up to 7%, but in 39 whose first cell had forces of over 0.04 eV/Å it moved the entropy by up to 6%, and in 17 of those a low mode by 10 to 58%. ", "For a random 30 early molecules of over 35 atoms, a longer search of the gas's shapes, from another seed, gained at most 0.6 kJ/mol (0.3% of the static energy). "], "spin": {"net_unpaired_electrons": "0", "about": "No other spin of the crystal's own molecule was calculated."}, "sublimation": [{"change": "Pd(C11H5F6N2)(acac), crystal → Pd(C11H5F6N2)(acac), gas", "static_energy_kJ_per_mol": {"rev-vdW-DF2": 150.3, "r²SCAN-D4": 148.0, "r²SCAN+rVV10": 166.8, "PBE0-D4": 143.7, "range": "23.1 kJ/mol, 15% of their mean size"}, "enthalpy_at_298_K_kJ_per_mol": {"rev-vdW-DF2": 145.3, "r²SCAN-D4": 143.1, "r²SCAN+rVV10": 161.8, "PBE0-D4": 138.7, "range": "23.1 kJ/mol, 16% of their mean size"}, "entropy_at_298_K_and_1_bar_J_per_mol_K": 247, "zero_point_change_kJ_per_mol": -3.7}], "vapour_pressure_over_the_crystal": {"°C": [25, 150, 200, 250], "log10_Pa": {"r²SCAN-D4": [-7.2, 0.2, 2.0, 3.5], "r²SCAN+rVV10": [-10.5, -2.1, 1.6], "PBE0-D4": [-6.4, 0.7, 2.5, 3.9]}, "K_at_which_it_is_133_Pa_(1_Torr)": {"rev-vdW-DF2": 485, "r²SCAN-D4": 477, "r²SCAN+rVV10": 541, "PBE0-D4": 462, "range": "79 K, 16% of their mean size"}}, "parts_of_the_first_static_energy_kJ_per_mol": {"parting_the_rigid_molecules_in_rev-vdW-DF2": 152.1, "their_relaxing_in_the_gas_in_rev-vdW-DF2": -1.8, "the_D4_term_of_r²SCAN-D4": 85.3, "the_D4_term_of_PBE0-D4": 147.7}, "in_rev-vdW-DF2": {"mean_bonds_Å": {"measured": {"Pd–O": 1.972, "Pd–N": 2.002}, "relaxed_crystal": {"Pd–O": 1.988, "Pd–N": 2.015}, "gas": {"Pd–O": 1.989, "Pd–N": 2.009}}, "crystal": {"density_g_per_cm3": 1.945, "short_contacts_between_molecules_Å": {"C···H": 2.56, "F···H": 2.44, "C···C": 3.42, "Pd···Pd": 3.53}, "lowest_optical_modes_at_Γ_cm-1": "17 26 29 29 34 37 40 48 48 54 57 67", "space_group": "P-1", "hall_symbol": "-P 1", "cell_Å_and_degrees": [6.94, 11.015, 11.903, 66.825, 85.66, 81.78], "fractional_sites": "Pd 0.7454 0.5241 0.5210; F 0.6776 0.1346 0.0274; F 0.9921 0.1463 0.0105; F 0.8060 0.2486 0.1124; F 0.6668 0.7431 0.8298; F 0.8272 0.7734 0.6566; F 0.5134 0.7566 0.6699; O 0.7489 0.5288 0.3523; O 0.6988 0.7211 0.4652; N 0.7903 0.3243 0.5899; N 0.7483 0.4892 0.7008; C 0.8516 0.0497 0.6998; C 0.8326 0.1134 0.5732; C 0.8388 0.1252 0.7706; C 0.6813 0.7661 0.2515; C 0.7481 0.4721 0.8970; C 0.8031 0.2514 0.5212; C 0.8059 0.2642 0.7142; C 0.7828 0.3564 0.7747; C 0.7182 0.6362 0.2551; C 0.6738 0.8018 0.3529; C 0.7833 0.3430 0.8978; C 0.7274 0.5590 0.7746; C 0.7232 0.6110 0.1397; C 0.6368 0.9464 0.3345; C 0.8135 0.2213 0.0096; C 0.6842 0.7058 0.7316; H 0.8755 0.9413 0.7436; H 0.8393 0.0572 0.5149; H 0.8536 0.0768 0.8691; H 0.6573 0.8467 0.1619; H 0.7374 0.4992 0.9757; H 0.7882 0.3079 0.4230; H 0.8650 0.5553 0.1313; H 0.7000 0.7035 0.0583; H 0.6097 0.5478 0.1463; H 0.5559 0.9568 0.4138; H 0.5574 0.0070 0.2504; H 0.7772 0.9850 0.3273"}, "gas": {"Pd(C11H5F6N2)(acac)": {"search": "The learned potential OrbMol-v2 relaxed 16 shaken starts, with any groups turned, and no other isomer tried. DFT relaxed the shape that it has in the crystal's start, and the potential's lowest. They ended within 0.3 kJ/mol.", "ligand_atoms_at_bonding_distance": "Pd has 2 N and 2 O", "dipole_D": 7.98, "symmetry_within_0.3_Å": {"symmetry_number": 1}, "lowest_modes_cm-1": "18 28 45 57 64 69 75 76 85 109 110 115", "structure_Å": "Pd 0.138 0.850 -0.941; F -2.853 -2.948 2.398; F -1.468 -4.306 1.375; F -1.106 -3.742 3.469; F 2.493 -0.072 3.473; F 3.083 0.317 1.397; F 1.693 1.679 2.423; O -0.103 1.880 -2.635; O 1.665 1.965 -0.352; N -1.394 -0.361 -1.409; N 0.166 -0.342 0.679; C -3.473 -2.116 -1.896; C -3.168 -1.110 -2.818; C -2.727 -2.232 -0.732; C 1.691 3.424 -2.254; C 0.369 -1.563 2.574; C -2.117 -0.250 -2.536; C -1.672 -1.338 -0.489; C -0.806 -1.320 0.660; C 0.626 2.888 -2.986; C 2.149 2.955 -1.011; C -0.697 -2.095 1.836; C 0.874 -0.490 1.835; C 0.238 3.491 -4.310; C 3.311 3.627 -0.329; C -1.512 -3.250 2.265; C 2.020 0.359 2.260; H -4.293 -2.810 -2.086; H -3.731 -0.989 -3.742; H -2.954 -3.010 -0.007; H 2.210 4.279 -2.686; H 0.735 -1.912 3.534; H -1.819 0.558 -3.205; H 0.309 2.724 -5.097; H 0.875 4.342 -4.577; H -0.811 3.822 -4.270; H 2.992 3.982 0.663; H 3.704 4.468 -0.912; H 4.109 2.888 -0.161"}}}, "run_times": ["r²SCAN single point on a molecule, to choose its spin, in VASP (39 atoms): 66 s on 16 vCPUs (AMD EPYC).", "rev-vdW-DF2 relaxation of a crystal and its cell in VASP (78 atoms): 984 s on 16 vCPUs (AMD EPYC).", "rev-vdW-DF2 force constants of a crystal by finite differences in VASP, 4 runs (156 atoms): 4,371 to 5,434 s each on 16 vCPUs (AMD EPYC).", "phonons and free energies from the force constants, in Phonopy (78 atoms): 3 s on 4 vCPUs (AMD EPYC).", "single points on a crystal, up to r²SCAN+rVV10, in VASP (78 atoms): 671 s on 16 vCPUs (Intel Xeon).", "single points on a crystal, up to PBE0, in VASP (78 atoms): 6,694 s on 32 vCPUs (AMD EPYC).", "rev-vdW-DF2 single point on a molecule in its crystal's shape, in VASP (39 atoms): 264 s on 16 vCPUs (AMD EPYC).", "a search of a molecule's shapes, with the learned potential OrbMol-v2 (39 atoms): 63 s on 8 vCPUs (AMD EPYC).", "rev-vdW-DF2 relaxation of a molecule in VASP, 2 runs (39 atoms): 1,539 to 1,572 s each on 16 vCPUs (AMD EPYC, Intel Xeon).", "rev-vdW-DF2 force constants of a molecule by finite differences in VASP, 5 runs (39 atoms): 2,432 to 3,176 s each on 16 vCPUs (AMD EPYC, Intel Xeon).", "single points on a molecule, up to r²SCAN+rVV10, in VASP (39 atoms): 466 s on 16 vCPUs (Intel Xeon).", "single points on a molecule, up to PBE0, in VASP (39 atoms): 607 s on 16 vCPUs (Intel Xeon)."]}